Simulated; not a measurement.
{"formula": "YPdSb", "space_group": "P6_3mc", "property": "optical response and colour of a metal", "method": {"name": "r²SCAN", "program": "dft", "known_error": "In our tests on 21 metals, its reflectance near 633 nm missed the measured one by 4 percentage points in the median, but by 19 to 28 in copper, TiN and AuAl₂, and in an earlier test by 38 in VN."}, "notes": ["The spectrum is that of independent particles, without local fields or spin–orbit coupling. The free electrons' damping isn't calculated, but taken as 0.1 eV. The transitions between bands are smeared by 0.1 eV, and their lifetimes, which would smooth peaks and dips, are left out.", "A reflectance is a flat surface's at normal incidence, and the colour is that of its mirror reflection in daylight. They and ε are means over polarisations. The film is free-standing and has that mean ε, and the sunlight is AM1.5G. The sphere is far smaller than the wavelength, and a value for a range is a mean over photon energy."], "caution": "Some of these results are doubtful; see the notes after them.", "values": {"unscreened_plasma_energy_of_free_electrons_eV": null, "polarisation_of_plasmon_and_onset": "none, as they are those of the mean ε", "lowest_plasmon_eV": null, "interband_onset_eV": null, "reflectance_percent": {"450 nm": 50, "550 nm": 46, "633 nm": 45, "650 nm": 45}, "permittivity_at_633_nm": {"ε1": 18, "ε2": 14}, "interband_ε2": {"0.5 eV": 15, "0.75 eV": 11, "1 eV": 10, "1.25 eV": 9.0, "1.5 eV": 8.7, "2 eV": 14, "3 eV": 15, "5 eV": 10}, "colour_CIELAB": {"L*": 74, "a*": -1, "b*": -3, "C*": 3}, "sunlight_absorbed_by_an_opaque_piece_percent": 56, "daylight_through_a_10_nm_film_percent": 23, "width_of_hyperbolic_range_eV": 0.0, "absorption_of_a_small_sphere_in_water_um2_per_um3": {"400 to 700 nm": 9.5, "700 to 1350 nm": 2.9}, "mean_interband_ε2_from_800_to_2500_nm": 11}, "structure": {"cell": {"a": 4.575, "c": 7.451}, "sites": [["Y", "2a", 0, 0, 0], ["Pd", "2b", "1/3", "2/3", 0.1654], ["Sb", "2b", "1/3", "2/3", 0.7735]], "relaxed_in": "r²SCAN", "starting_structure": "a calculated one from the Alexandria database"}, "ground_state": {"method": "r²SCAN", "program": "dft", "energy_above_hull_meV_per_atom": 56, "magnetic_order": "none"}, "notes_on_the_results": {"notes": ["In this method it is a semimetal, whose few free carriers depend on how the Fermi level is smeared. Their plasma energy comes out about 1.1 eV (1.2 across c and 0.9 along c), which is too rough to count as a value, and the plasmon gets none either.", "Up to 8 eV, the mean ε₂ of the transitions between bands has local peaks of 15 at 0.6 eV, 22 at 2.6 eV and 10 at 5.7 eV. It is already over 1 at 0.3 eV, the lowest energy that is looked at, so no onset is given.", "The absorption of a small sphere of it in water has no strong, clear peak between 0.5 and 5 eV, but rises to 50 μm² per μm³ by 5 eV. The sphere's plasmon needs ε₁ near −3.5 and a small ε₂.", "From 2.71 eV to 3.34 eV, ε₁ is negative for one polarisation and positive for another, and that is the widest of several such stretches. But to count as hyperbolic it has to be larger in size than ε₂ in both, and no such range is 0.05 eV wide. Within that stretch it comes nearest at 3.08 eV, where ε is 5.2 + 14i across c and −4.1 + 13i along c.", "The remaining notes are on the crystal's structure and ground state.", "The crystal lies 56 meV per atom above another structure of this formula, one from the Materials Project in space group F-43m."]}, "run_times": {"this_property": ["r²SCAN single point with independent-particle optics (6 atoms, 600 k-points, 103 bands, k·p interpolation between the k-points): 1.8 min on 4 vCPUs (Intel Xeon)."]}}